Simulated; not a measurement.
{"material": "YGa₆ on AlGaAs₂(001)", "family": "metallic compounds on III–V and II–VI semiconductors", "design": {"semiconductor": "AlGaAs2", "face": "(001)", "contact": "YGa6"}, "name": "YGa₆ on AlGaAs₂(001)", "semiconductor": "AlGaAs2", "semiconductor_face": "(001)", "contact": "YGa6", "contact_structure": "relaxed from COD 1523759", "contact_space_group": "P4/nbm", "spin": "none, so any magnetic order is left out", "terminating_element": null, "segregated_element": null, "method": "Periodic cells of alternating semiconductor and contact, each with two interfaces and its own orientation of the contact, which takes the strain. The learned potential PET-MAD chose each cell's endings and arrangement. Our DFT code then relaxed all but the semiconductor's middle in r²SCAN (PAW, 480 eV). A barrier joins r²SCAN's Fermi level to the bulk's HSE06 band edges through the electrostatic potential in that middle, with spin–orbit coupling in the valence edge. It and the interface energy are means of the cell's two interfaces. The interface energy is against the bulk semiconductor and the strained contact, whose strain energy is the learned potential's, at the chemical potentials given, which are in the middle of any range that is left free, and against the pure element for any added atoms. That with no reservoir has each cell at the potentials that favour it least, of those that the two crystals allow with the difference between the two mixed elements held as given. A relaxation has settled once its forces are under 0.12 eV/Å and the next step promises under 0.03 eV, or once they are under 0.35 eV/Å and two steps have gained under 0.03 eV.", "check_against_measurements": {"summary": "This method failed its comparison with measurements on such contacts. Against 47 published barriers of cleanly laid contacts on III–V crystals, nearly all pure metals and two on an antimony-covered face, it was 0.30 eV off (root mean square), and 0.19 eV too low on average. The difference between two contacts on one crystal was 0.22 eV off, which is worse than the 0.17 eV of predicting none, though the difference between two semiconductors under one metal did beat that. These compounds, the ordered alloys and interface energies are unchecked. So these values are this method's, and aren't known to be a real contact's.", "properties": {}}, "notes": ["arsenic's chemical potential is against its layers as r²SCAN relaxed them, which lie much further apart than in grey arsenic", "every interface is clean and at 0 K; the search lets the outer 3 to 4 Å of each crystal mix, which for a reactive metal can take up most or all of the contact, as that may be only 11 Å thick", "the search is short and can miss the lowest arrangement, and the barriers have no image lowering or band bending", "the k-mesh is shifted to leave out the zone's centre, so states at a band's very edge aren't sampled; a negative barrier means that the Fermi level lies in the band, and its size is rough", "VASP supplied the band edges' small steps from the k-mesh to the true extrema, and the spin–orbit shift", "the two mixed elements' chemical potentials differ as the energies of formation of AlAs and GaAs do, or as nearly as the contact allows", "AlGaAs₂ is an ordered crystal, which stands for the alloy with equal parts", "a parent compound's calculated gap is 0.2 to 0.4 eV too narrow, so this crystal's is probably narrower than the real alloy's"], "caution": "Some of these results are doubtful; see the notes after them.", "electron_barrier_eV": 0.57, "hole_barrier_eV": 1.17, "hse06_band_gap_eV": 1.74, "interface_energy_J_per_m2": 0.05, "interface_energy_with_no_reservoir_J_per_m2": 0.81, "values_are": "means over the cells", "cells_without_a_result": 0, "barrier_standard_error_eV": 0.3, "barrier_standard_error_is": "from these cells' scatter", "chemical_potentials_against_the_elements_eV": {"Al": -0.55, "Ga": -0.2, "As": -0.69, "Y": -1.23}, "cells": [{"contact_face": "(001)", "contact_strains_percent": [-4.3, -4.3], "area_angstrom2": 64.5, "formula": "Al16As35Ga63Y13", "electron_barrier_eV": 0.87, "hole_barrier_eV": 0.87, "interface_energy_J_per_m2": -0.08, "rough_electron_barriers_at_the_semiconductors_upper_and_lower_faces_from_the_field_in_its_middle_eV": [1.26, 0.49], "k_mesh": [4, 4, 1], "largest_force_eV_per_angstrom": 0.095, "relaxation_settled": true, "thickest_mixed_layer_angstrom": 2.3, "contact_atoms": 60, "contact_atoms_over_3.6_angstrom_from_the_semiconductors": 45, "structure_from_the_learned_potential": {"lattice_angstrom": [[8.029, 0.0, 0.0], [0.0, 8.029, 0.0], [4.227, 1.861, 41.217]], "species": ["Ga", "Ga", "Ga", "Ga", "Ga", "Ga", "Ga", "Ga", "Ga", "Ga", "Y", "Y", "Y", "Y", "As", "As", "As", "Ga", "Al", "Al", "Al", "Al", "As", "As", "As", "As", "Ga", "Ga", "Ga", "Ga", "As", "As", "As", "As", "Al", "Al", "Al", "Al", "As", "As", "As", "As", "Ga", "Ga", "Ga", "Ga", "As", "As", "As", "As", "Al", "Al", "Al", "Al", "As", "As", "As", "As", "Ga", "Ga", "Ga", "Ga", "As", "As", "As", "As", "Al", "Al", "Al", "Al", "As", "As", "As", "As", "Y", "Ga", "Ga", "Ga", "Ga", "As", "As", "As", "As", "Y", "Y", "Y", "Y", "Ga", "Ga", "Ga", "Ga", "Ga", "Ga", "Ga", "Ga", "Ga", "Ga", "Ga", "Ga", "Ga", "Ga", "Ga", "Ga", "Ga", "Ga", "Ga", "Ga", "Ga", "Ga", "Ga", "Ga", "Y", "Y", "Y", "Y", "Ga", "Ga", "Ga", "Ga", "Ga", "Ga", "Ga", "Ga", "Ga", "Ga", "Ga", "Ga"], "cartesian_positions_angstrom": [[4.125, 8.069, -15.08], [0.257, 4.048, -15.052], [1.993, 2.136, -15.062], [6.01, 6.306, -15.019], [3.764, 4.039, -15.073], [7.931, 0.024, -15.106], [2.004, 5.916, -15.096], [6.02, 1.746, -15.054], [6.023, 4.016, -13.877], [2.011, -0.003, -13.715], [0.029, 6.021, -12.678], [4.0, 2.014, -12.679], [4.0, 6.02, -12.68], [0.027, 2.015, -12.684], [2.013, 4.022, -11.598], [6.028, 0.007, -11.551], [6.028, 4.019, -11.36], [2.002, 8.034, -11.313], [2.012, 2.109, -9.98], [2.008, 5.934, -9.976], [6.027, 1.898, -9.892], [6.026, 6.147, -9.892], [3.999, 2.031, -8.538], [0.024, 2.031, -8.537], [3.997, 6.006, -8.536], [0.021, 6.008, -8.532], [4.0, 8.034, -7.106], [0.019, 8.036, -7.103], [4.04, 4.019, -7.077], [8.007, 4.018, -7.076], [6.023, 0.0, -5.699], [6.024, 4.015, -5.656], [2.01, -0.0, -5.677], [2.009, 4.016, -5.687], [6.022, 6.022, -4.256], [6.022, 2.007, -4.256], [2.007, 6.022, -4.256], [2.007, 2.007, -4.256], [0.0, 6.022, -2.844], [0.0, 2.007, -2.844], [4.015, 6.022, -2.844], [4.015, 2.007, -2.844], [0.0, 0.0, -1.422], [0.0, 4.015, -1.422], [4.015, 0.0, -1.422], [4.015, 4.015, -1.422], [6.022, 0.0, 0.0], [6.022, 4.015, 0.0], [2.007, 0.0, 0.0], [2.007, 4.015, 0.0], [6.022, 6.022, 1.411], [6.022, 2.007, 1.411], [2.007, 6.022, 1.411], [2.007, 2.007, 1.411], [0.0, 6.022, 2.822], [0.0, 2.007, 2.822], [4.015, 6.022, 2.822], [4.015, 2.007, 2.822], [0.0, 0.0, 4.245], [0.0, 4.015, 4.245], [4.015, 0.0, 4.245], [4.015, 4.015, 4.245], [6.023, -0.006, 5.67], [6.022, 4.009, 5.642], [2.007, -0.005, 5.684], [2.008, 4.011, 5.697], [6.023, 5.988, 7.05], [6.021, 2.029, 7.05], [2.005, 1.987, 7.119], [2.006, 6.033, 7.121], [7.995, 2.013, 8.541], [7.996, 5.995, 8.544], [4.047, 6.003, 8.536], [4.045, 2.006, 8.541], [6.014, 8.019, 9.801], [0.785, 8.017, 10.0], [3.211, 8.018, 10.01], [4.054, 4.006, 10.113], [7.979, 4.008, 10.14], [6.028, 6.016, 12.059], [6.006, 1.971, 12.074], [1.98, 5.937, 12.144], [2.023, 2.05, 12.142], [0.057, 8.037, 13.004], [4.032, 4.022, 13.024], [3.92, 7.992, 13.031], [7.974, 3.981, 13.061], [6.055, 6.216, 14.485], [5.922, 1.774, 14.5], [1.908, 5.846, 14.552], [2.043, 2.152, 14.546], [5.728, 3.984, 15.722], [1.71, 8.002, 15.81], [4.011, 6.406, 15.839], [8.006, 2.39, 15.843], [-0.023, 5.321, 15.989], [4.007, 1.3, 15.988], [6.985, 7.971, 16.048], [2.944, 3.966, 16.049], [0.113, 2.701, 18.266], [4.127, 6.724, 18.264], [5.325, 3.992, 18.179], [1.333, 7.992, 18.247], [4.155, 1.574, 18.436], [0.134, 5.587, 18.442], [6.476, 7.959, 18.465], [2.45, 3.947, 18.466], [2.072, 1.787, 19.811], [6.079, 5.789, 19.803], [6.287, 2.054, 19.782], [2.276, 6.056, 19.803], [4.123, 3.834, 21.044], [0.11, 7.839, 21.053], [4.271, 7.975, 21.053], [0.262, 3.961, 21.059], [2.135, 1.767, 22.258], [6.145, 5.774, 22.258], [6.313, 1.966, 22.207], [2.296, 5.982, 22.236], [6.995, 3.78, 23.826], [2.974, 7.799, 23.865], [4.278, 2.222, 23.652], [0.26, 6.237, 23.69], [0.233, 1.14, 23.793], [4.245, 5.169, 23.817], [5.885, 7.884, 23.649], [1.873, 3.863, 23.688]]}, "structure_relaxed_in_r2scan": {"lattice_angstrom": [[8.029, 0.0, 0.0], [0.0, 8.029, 0.0], [4.225, 1.874, 41.294]], "species": ["Ga", "Ga", "Ga", "Ga", "Ga", "Ga", "Ga", "Ga", "Ga", "Ga", "Y", "Y", "Y", "Y", "As", "As", "As", "Ga", "Al", "Al", "Al", "Al", "As", "As", "As", "As", "Ga", "Ga", "Ga", "Ga", "As", "As", "As", "As", "Al", "Al", "Al", "Al", "As", "As", "As", "As", "Ga", "Ga", "Ga", "Ga", "As", "As", "As", "As", "Al", "Al", "Al", "Al", "As", "As", "As", "As", "Ga", "Ga", "Ga", "Ga", "As", "As", "As", "As", "Al", "Al", "Al", "Al", "As", "As", "As", "As", "Y", "Ga", "Ga", "Ga", "Ga", "As", "As", "As", "As", "Y", "Y", "Y", "Y", "Ga", "Ga", "Ga", "Ga", "Ga", "Ga", "Ga", "Ga", "Ga", "Ga", "Ga", "Ga", "Ga", "Ga", "Ga", "Ga", "Ga", "Ga", "Ga", "Ga", "Ga", "Ga", "Ga", "Ga", "Y", "Y", "Y", "Y", "Ga", "Ga", "Ga", "Ga", "Ga", "Ga", "Ga", "Ga", "Ga", "Ga", "Ga", "Ga"], "cartesian_positions_angstrom": [[4.16, 8.026, -15.095], [0.275, 4.008, -15.042], [2.034, 2.175, -15.051], [6.054, 6.333, -14.986], [3.741, 4.076, -15.06], [7.902, 0.073, -15.123], [1.974, 5.876, -15.1], [6.002, 1.724, -15.034], [6.02, 4.015, -13.89], [2.013, -0.008, -13.775], [0.022, 6.02, -12.674], [4.008, 2.014, -12.676], [4.003, 6.025, -12.682], [0.022, 2.009, -12.685], [2.015, 4.017, -11.581], [6.027, 0.003, -11.549], [6.03, 4.013, -11.364], [2.015, 8.03, -11.362], [2.007, 2.077, -10.0], [2.015, 5.955, -9.998], [6.026, 1.896, -9.896], [6.027, 6.135, -9.898], [3.998, 2.025, -8.533], [0.022, 2.027, -8.529], [4.002, 6.005, -8.53], [0.024, 6.005, -8.532], [4.002, 8.031, -7.114], [0.018, 8.03, -7.114], [4.038, 4.014, -7.085], [8.011, 4.016, -7.084], [6.024, 0.0, -5.701], [6.024, 4.015, -5.658], [2.01, -0.0, -5.678], [2.01, 4.015, -5.687], [6.022, 6.022, -4.256], [6.022, 2.007, -4.256], [2.007, 6.022, -4.256], [2.007, 2.007, -4.256], [0.0, 6.022, -2.844], [0.0, 2.007, -2.844], [4.015, 6.022, -2.844], [4.015, 2.007, -2.844], [0.0, 0.0, -1.422], [0.0, 4.015, -1.422], [4.015, 0.0, -1.422], [4.015, 4.015, -1.422], [6.022, 0.0, 0.0], [6.022, 4.015, 0.0], [2.007, 0.0, 0.0], [2.007, 4.015, 0.0], [6.022, 6.022, 1.411], [6.022, 2.007, 1.411], [2.007, 6.022, 1.411], [2.007, 2.007, 1.411], [0.0, 6.022, 2.822], [0.0, 2.007, 2.822], [4.015, 6.022, 2.822], [4.015, 2.007, 2.822], [0.0, 0.0, 4.245], [0.0, 4.015, 4.245], [4.015, 0.0, 4.245], [4.015, 4.015, 4.245], [6.022, -0.005, 5.653], [6.022, 4.008, 5.623], [2.007, -0.004, 5.67], [2.007, 4.011, 5.678], [6.026, 5.986, 7.038], [6.021, 2.03, 7.04], [2.005, 1.99, 7.111], [2.007, 6.03, 7.112], [7.993, 1.991, 8.514], [7.996, 6.013, 8.518], [4.053, 6.017, 8.509], [4.048, 1.994, 8.514], [6.022, 8.014, 9.873], [0.808, 8.016, 10.0], [3.213, 8.019, 9.999], [4.041, 4.006, 10.068], [7.995, 3.999, 10.077], [6.031, 6.021, 12.111], [6.018, 1.972, 12.119], [1.99, 5.954, 12.187], [2.017, 2.038, 12.179], [0.042, 8.026, 12.977], [4.018, 4.007, 12.972], [3.93, 8.005, 12.977], [7.984, 3.993, 12.979], [5.99, 6.238, 14.538], [5.901, 1.764, 14.549], [1.884, 5.796, 14.606], [1.981, 2.209, 14.598], [5.693, 4.006, 15.723], [1.68, 8.02, 15.803], [3.929, 6.535, 15.876], [7.932, 2.52, 15.877], [-0.092, 5.311, 15.998], [3.933, 1.306, 15.99], [7.067, 8.002, 16.026], [3.032, 3.996, 16.061], [0.174, 2.702, 18.276], [4.18, 6.731, 18.276], [5.302, 3.95, 18.168], [1.345, 7.952, 18.238], [4.196, 1.502, 18.421], [0.186, 5.52, 18.423], [6.546, 7.923, 18.431], [2.505, 3.908, 18.456], [2.118, 1.772, 19.812], [6.127, 5.772, 19.778], [6.304, 2.023, 19.756], [2.29, 6.02, 19.794], [4.147, 3.846, 21.046], [0.136, 7.854, 21.056], [4.258, 7.952, 21.075], [0.252, 3.939, 21.076], [2.128, 1.774, 22.304], [6.14, 5.786, 22.285], [6.297, 1.974, 22.236], [2.274, 5.991, 22.274], [7.024, 3.798, 23.9], [3.002, 7.817, 23.955], [4.25, 2.264, 23.708], [0.231, 6.269, 23.751], [0.202, 1.111, 23.852], [4.204, 5.17, 23.872], [5.836, 7.903, 23.712], [1.823, 3.884, 23.766]]}}, {"contact_face": "(110)", "contact_strains_percent": [7.0, -4.3], "area_angstrom2": 64.5, "formula": "Al16As36Ga54Y10", "electron_barrier_eV": 0.27, "hole_barrier_eV": 1.47, "interface_energy_J_per_m2": 0.18, "rough_electron_barriers_at_the_semiconductors_upper_and_lower_faces_from_the_field_in_its_middle_eV": [0.12, 0.42], "k_mesh": [4, 4, 1], "largest_force_eV_per_angstrom": 0.095, "relaxation_settled": true, "thickest_mixed_layer_angstrom": 0.0, "contact_atoms": 48, "contact_atoms_over_3.6_angstrom_from_the_semiconductors": 36, "structure_from_the_learned_potential": {"lattice_angstrom": [[8.029, 0.0, 0.0], [0.0, 8.029, 0.0], [-3.791, -2.024, 38.926]], "species": ["Ga", "Ga", "Ga", "Ga", "Ga", "Ga", "Ga", "Ga", "Ga", "Ga", "Y", "Y", "Y", "Y", "As", "As", "As", "As", "Al", "Al", "Al", "Al", "As", "As", "As", "As", "Ga", "Ga", "Ga", "Ga", "As", "As", "As", "As", "Al", "Al", "Al", "Al", "As", "As", "As", "As", "Ga", "Ga", "Ga", "Ga", "As", "As", "As", "As", "Al", "Al", "Al", "Al", "As", "As", "As", "As", "Ga", "Ga", "Ga", "Ga", "As", "As", "As", "As", "Al", "Al", "Al", "Al", "As", "As", "As", "As", "Ga", "Ga", "Ga", "Ga", "As", "As", "As", "As", "Ga", "Ga", "Ga", "Ga", "Y", "Y", "Ga", "Ga", "Ga", "Ga", "Ga", "Ga", "Ga", "Ga", "Ga", "Y", "Ga", "Ga", "Ga", "Y", "Ga", "Ga", "Ga", "Ga", "Ga", "Ga", "Ga", "Ga", "Ga", "Y", "Ga", "Ga", "Ga", "Y"], "cartesian_positions_angstrom": [[1.938, 6.022, -15.417], [1.944, 2.006, -15.411], [4.218, 4.02, -15.267], [4.217, 8.034, -15.267], [6.055, 6.023, -15.146], [6.054, 2.008, -15.145], [7.831, 0.004, -15.108], [7.83, 4.019, -15.108], [2.057, 4.014, -13.826], [2.057, 8.026, -13.825], [4.093, 6.023, -12.847], [4.091, 2.009, -12.845], [7.99, 6.025, -12.784], [7.99, 2.01, -12.784], [6.026, 8.034, -11.585], [6.026, 4.019, -11.586], [2.003, 4.024, -11.361], [2.003, 0.009, -11.36], [6.027, 2.015, -9.996], [6.027, 6.029, -9.996], [2.014, 6.032, -9.864], [2.014, 2.018, -9.864], [8.005, 2.01, -8.537], [8.005, 6.027, -8.536], [4.048, 2.01, -8.536], [4.048, 6.028, -8.535], [8.022, 4.018, -7.088], [8.022, 8.034, -7.086], [4.027, 4.019, -7.088], [4.027, 8.034, -7.086], [6.024, 0.001, -5.675], [6.024, 4.015, -5.676], [2.011, 0.0, -5.689], [2.011, 4.016, -5.691], [6.022, 6.022, -4.256], [6.022, 2.007, -4.256], [2.007, 6.022, -4.256], [2.007, 2.007, -4.256], [0.0, 6.022, -2.844], [0.0, 2.007, -2.844], [4.015, 6.022, -2.844], [4.015, 2.007, -2.844], [0.0, 0.0, -1.422], [0.0, 4.015, -1.422], [4.015, 0.0, -1.422], [4.015, 4.015, -1.422], [6.022, 0.0, 0.0], [6.022, 4.015, 0.0], [2.007, 0.0, 0.0], [2.007, 4.015, 0.0], [6.022, 6.022, 1.411], [6.022, 2.007, 1.411], [2.007, 6.022, 1.411], [2.007, 2.007, 1.411], [0.0, 6.022, 2.822], [0.0, 2.007, 2.822], [4.015, 6.022, 2.822], [4.015, 2.007, 2.822], [0.0, 0.0, 4.245], [0.0, 4.015, 4.245], [4.015, 0.0, 4.245], [4.015, 4.015, 4.245], [6.03, -0.005, 5.685], [6.031, 4.01, 5.684], [1.999, -0.004, 5.686], [1.999, 4.01, 5.685], [1.981, 2.003, 7.077], [6.044, 2.003, 7.075], [1.981, 6.017, 7.076], [6.044, 6.017, 7.076], [4.013, 2.001, 8.468], [4.012, 6.017, 8.468], [8.024, 1.998, 8.555], [8.025, 6.013, 8.555], [4.013, 8.024, 9.853], [4.013, 4.009, 9.852], [8.02, 8.02, 9.966], [8.021, 4.005, 9.965], [5.924, 3.995, 11.408], [2.095, 8.011, 11.396], [5.922, 8.01, 11.411], [2.096, 3.996, 11.399], [2.71, 1.988, 12.885], [5.303, 6.002, 12.921], [5.303, 1.988, 12.922], [2.71, 6.004, 12.885], [-0.007, 8.02, 13.324], [8.018, 4.006, 13.324], [1.304, 1.998, 15.086], [6.772, 6.02, 15.144], [6.773, 2.0, 15.144], [1.303, 6.009, 15.087], [2.756, 8.014, 15.619], [5.25, 4.008, 15.484], [2.76, 4.0, 15.627], [5.246, 8.022, 15.508], [2.786, 1.983, 17.354], [0.012, 4.005, 17.278], [2.786, 6.005, 17.353], [5.346, 5.996, 17.377], [5.346, 2.01, 17.377], [8.034, 8.019, 17.278], [2.911, 4.007, 19.905], [5.34, 8.02, 19.325], [6.883, 1.998, 19.438], [1.339, 6.02, 19.346], [6.884, 6.016, 19.438], [1.338, 1.996, 19.345], [2.922, 8.022, 19.925], [5.344, 4.006, 19.367], [2.533, 6.009, 21.777], [0.186, 8.019, 21.351], [2.534, 2.002, 21.776], [5.735, 1.988, 21.787], [5.733, 6.013, 21.786], [8.214, 4.005, 21.349]]}, "structure_relaxed_in_r2scan": {"lattice_angstrom": [[8.029, 0.0, 0.0], [0.0, 8.029, 0.0], [-3.796, -2.021, 38.987]], "species": ["Ga", "Ga", "Ga", "Ga", "Ga", "Ga", "Ga", "Ga", "Ga", "Ga", "Y", "Y", "Y", "Y", "As", "As", "As", "As", "Al", "Al", "Al", "Al", "As", "As", "As", "As", "Ga", "Ga", "Ga", "Ga", "As", "As", "As", "As", "Al", "Al", "Al", "Al", "As", "As", "As", "As", "Ga", "Ga", "Ga", "Ga", "As", "As", "As", "As", "Al", "Al", "Al", "Al", "As", "As", "As", "As", "Ga", "Ga", "Ga", "Ga", "As", "As", "As", "As", "Al", "Al", "Al", "Al", "As", "As", "As", "As", "Ga", "Ga", "Ga", "Ga", "As", "As", "As", "As", "Ga", "Ga", "Ga", "Ga", "Y", "Y", "Ga", "Ga", "Ga", "Ga", "Ga", "Ga", "Ga", "Ga", "Ga", "Y", "Ga", "Ga", "Ga", "Y", "Ga", "Ga", "Ga", "Ga", "Ga", "Ga", "Ga", "Ga", "Ga", "Y", "Ga", "Ga", "Ga", "Y"], "cartesian_positions_angstrom": [[1.865, 6.02, -15.469], [1.868, 2.005, -15.464], [4.264, 4.018, -15.319], [4.263, 8.031, -15.318], [6.08, 6.023, -15.078], [6.08, 2.009, -15.078], [7.853, -0.0, -15.147], [7.853, 4.016, -15.148], [2.077, 4.014, -13.84], [2.077, 8.026, -13.84], [4.128, 6.021, -12.91], [4.126, 2.007, -12.911], [8.002, 6.022, -12.811], [8.002, 2.008, -12.812], [6.028, 8.029, -11.542], [6.028, 4.015, -11.542], [2.008, 4.018, -11.367], [2.008, 0.004, -11.367], [6.023, 2.008, -9.994], [6.023, 6.023, -9.993], [2.0, 6.026, -9.896], [2.0, 2.011, -9.897], [8.005, 2.009, -8.514], [8.005, 6.024, -8.514], [4.034, 2.008, -8.526], [4.034, 6.024, -8.525], [8.022, 4.016, -7.095], [8.023, 8.031, -7.094], [4.017, 4.016, -7.104], [4.017, 8.031, -7.103], [6.018, 0.0, -5.665], [6.018, 4.015, -5.666], [2.007, 0.0, -5.673], [2.007, 4.015, -5.674], [6.022, 6.022, -4.256], [6.022, 2.007, -4.256], [2.007, 6.022, -4.256], [2.007, 2.007, -4.256], [0.0, 6.022, -2.844], [0.0, 2.007, -2.844], [4.015, 6.022, -2.844], [4.015, 2.007, -2.844], [0.0, 0.0, -1.422], [0.0, 4.015, -1.422], [4.015, 0.0, -1.422], [4.015, 4.015, -1.422], [6.022, 0.0, 0.0], [6.022, 4.015, 0.0], [2.007, 0.0, 0.0], [2.007, 4.015, 0.0], [6.022, 6.022, 1.411], [6.022, 2.007, 1.411], [2.007, 6.022, 1.411], [2.007, 2.007, 1.411], [0.0, 6.022, 2.822], [0.0, 2.007, 2.822], [4.015, 6.022, 2.822], [4.015, 2.007, 2.822], [0.0, 0.0, 4.245], [0.0, 4.015, 4.245], [4.015, 0.0, 4.245], [4.015, 4.015, 4.245], [6.026, -0.004, 5.667], [6.026, 4.012, 5.667], [2.003, -0.003, 5.67], [2.003, 4.011, 5.67], [1.987, 2.003, 7.088], [6.039, 2.004, 7.082], [1.987, 6.018, 7.088], [6.039, 6.018, 7.083], [4.016, 2.001, 8.471], [4.016, 6.016, 8.471], [8.025, 2.001, 8.531], [8.025, 6.016, 8.531], [4.019, 8.022, 9.874], [4.018, 4.008, 9.874], [8.008, 8.022, 9.965], [8.008, 4.008, 9.964], [5.936, 4.004, 11.406], [2.072, 8.018, 11.371], [5.936, 8.018, 11.407], [2.072, 4.004, 11.372], [2.689, 1.996, 12.871], [5.262, 6.01, 12.948], [5.263, 1.996, 12.948], [2.689, 6.01, 12.871], [-0.007, 8.019, 13.355], [8.018, 4.005, 13.356], [1.302, 1.997, 15.053], [6.734, 6.016, 15.117], [6.734, 1.993, 15.117], [1.302, 6.008, 15.053], [2.721, 8.016, 15.65], [5.234, 4.004, 15.482], [2.725, 4.002, 15.651], [5.23, 8.019, 15.522], [2.782, 1.992, 17.342], [-0.005, 4.004, 17.267], [2.782, 6.007, 17.342], [5.296, 5.989, 17.399], [5.296, 2.019, 17.399], [8.027, 8.019, 17.266], [2.949, 4.004, 19.996], [5.306, 8.019, 19.21], [6.882, 1.992, 19.458], [1.372, 6.015, 19.36], [6.883, 6.016, 19.458], [1.372, 1.994, 19.36], [2.96, 8.02, 20.004], [5.317, 4.004, 19.272], [2.567, 6.01, 21.775], [0.198, 8.018, 21.36], [2.567, 1.996, 21.775], [5.815, 1.987, 21.815], [5.813, 6.009, 21.814], [8.226, 4.003, 21.357]]}}], "notes_on_the_results": {"notes": ["at electron barriers under 0.18 eV the Fermi level is inside r²SCAN's own conduction band, whose electrons may hold the barrier up", "in 1 of its 2 cells the two crystals have mixed, so the interface isn't abrupt: the barrier there is that of the mixed layer found, and not of the contact's own crystal and face, and the interface energy includes the heat of that reaction, as far as this thin cell and short search let it go", "the search could add or remove atoms at the chemical potentials given, as if from a reservoir, and the interface energy includes what that gained; had the two crystals been their only source, with pure elements left over or the alloy's proportions shifted, the same cells would give 0.81 J/m², or less if those elements reacted in turn", "along (001) this ordered alloy is a stack of pure planes, and the search tried only three of each face's four endings, so which parent compound's layer meets the contact, and a surplus of up to a plane, may come from that limit or from only a slight preference"]}, "run_times": ["structure search with the learned potential PET-MAD, 4 runs (111 to 187 atoms): 663 to 762 s each on 16 vCPUs (AMD EPYC).", "r²SCAN relaxation in our DFT code, 2 runs (116 to 127 atoms): 87 to 91 s each on 16 vCPUs (AMD EPYC).", "r²SCAN single point in our DFT code (127 atoms): 635 s on 16 vCPUs (AMD EPYC).", "r²SCAN single point in our DFT code (116 atoms): 144 s on 16 vCPUs (AMD EPYC)."]}